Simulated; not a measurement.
{"formula": "C14H20BN", "space_group": "P2_1/m", "property": "spin–orbit splittings at the band edges", "method": {"name": "r²SCAN with spin–orbit coupling", "program": "dft", "known_error": "In our tests on 11 semiconductors with no atom heavier than tellurium, r²SCAN's split-off energies were typically 5% under the measured ones (in Carrier and Wei, arXiv:cond-mat/0403409), while its gaps are usually too narrow, and its spin splittings have had only one test against measurement (Sakano et al., arXiv:1205.3005)."}, "notes": ["The bands, and so the gap, were made self-consistent with spin–orbit coupling, with no atom moved.", "The crystal has an inversion, which with time reversal keeps every level twofold, so no band's spins are split.", "Coordinates of k are in the reciprocal axes of the conventional cell.", "The remaining notes are on the crystal's structure and ground state.", "In a crystal of molecules, the gap in r²SCAN+rVV10 was typically 35 to 45% narrower than by G₀W₀ in our tests."], "values": {"r²SCAN_gap_without_the_coupling_eV": 2.69, "r²SCAN_gap_with_the_coupling_eV": 2.69, "valence_top_at": "zone-boundary point k = (0.5, 0, −0.5)", "conduction_bottom_at": "zone-boundary point k = (0.5, 0, −0.5)", "valence_spin_splitting_meV": 0, "valence_spin_splitting_coefficient_α_eV_Å": 0, "conduction_spin_splitting_meV": 0, "conduction_spin_splitting_coefficient_α_eV_Å": 0}, "structure": {"cell": {"a": 8.299, "b": 6.69, "c": 10.385, "beta": 104.61}, "sites": [["C", "2e", 0.0133, 0.25, 0.0852], ["C", "2e", 0.0827, 0.25, 0.9773], ["C", "2e", 0.4769, 0.25, 0.3151], ["C", "2e", 0.7462, 0.25, 0.9474], ["C", "2e", 0.8074, 0.25, 0.8353], ["C", "2e", 0.8341, 0.25, 0.4519], ["C", "2e", 0.917, 0.25, 0.3354], ["C", "2e", 0.9785, 0.25, 0.85], ["C", "4f", 0.2744, 0.563, 0.5542], ["C", "4f", 0.3467, 0.5535, 0.8048], ["C", "4f", 0.4168, 0.5615, 0.6813], ["H", "2e", 0.029, 0.25, 0.7634], ["H", "2e", 0.0893, 0.25, 0.1863], ["H", "2e", 0.217, 0.25, 0.994], ["H", "2e", 0.3749, 0.25, 0.2241], ["H", "2e", 0.4201, 0.25, 0.3997], ["H", "2e", 0.614, 0.25, 0.9409], ["H", "2e", 0.7217, 0.25, 0.7377], ["H", "2e", 0.9299, 0.25, 0.547], ["H", "4f", 0.0011, 0.6183, 0.6549], ["H", "4f", 0.198, 0.0716, 0.5505], ["H", "4f", 0.2779, 0.087, 0.8032], ["H", "4f", 0.3265, 0.5577, 0.467], ["H", "4f", 0.4509, 0.5494, 0.8946], ["H", "4f", 0.4944, 0.0706, 0.678], ["B", "2e", 0.7703, 0.25, 0.199], ["N", "2e", 0.8478, 0.25, 0.071]], "relaxed_in": "r²SCAN+rVV10", "starting_structure": "a measured one from the Crystallography Open Database"}, "ground_state": {"method": "r²SCAN+rVV10", "program": "dft", "energy_above_hull_meV_per_atom": 148, "magnetic_order": "none"}, "notes_on_the_results": {"notes": ["Without the coupling, neither edge is a threefold level that lies clear of the other bands, so no split-off energy is given.", "The remaining notes are on the crystal's structure and ground state.", "Its volume ends 5% smaller than in the measured structure from which it began. The calculation leaves out thermal and zero-point expansion."]}, "run_times": {"this_property": ["r²SCAN single point, 2 runs (72 atoms): 11 s (72 k-points) and 13 s (18 k-points) on 16 vCPUs.", "r²SCAN single point with band energies, 3 runs (72 atoms, 18 k-points): from 10 s (bands at 28 k-points) to 18 s (bands at 69 k-points) on 16 vCPUs (AMD EPYC), summing to 38 s.", "r²SCAN+SOC single point with band energies (72 atoms, 18 k-points, with a search for the band edges over many further k-points): 16 s on 16 vCPUs (AMD EPYC).", "Together these used 21 vCPU-minutes."]}}